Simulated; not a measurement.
{"formula": "Ti3Pt7", "space_group": "C2/m", "property": "relaxed structure and formation energy", "method": {"name": "r²SCAN", "program": "our DFT code", "known_error": "On alloys and other crystals with few anions or none in our tests, it missed measured formation enthalpies by 0.05 eV per atom and volumes by 1.5% on average. Its competing phases and elements may have used any of our builds. Put on one zero, their energies agreed within 0.13 meV per atom in nine of ten, but about one magnetic run in fifty ended in another state."}, "notes": ["A learned potential took the relaxation's first steps, and DFT finished it. No distortion of lower symmetry was looked for, except any that an order of spins or orbitals brings, so the crystal may be unstable against one.", "The values with spin–orbit coupling rest on a further run, with no atom moved. All the others leave it out. In our tests on six compounds, our DFT code and VASP differed by 0.01 eV per atom on average in the coupling's effect on the formation energy.", "The hull is built from a list of measured and predicted phases of these elements, in the same method. Most of those were relaxed by a learned potential and then loosely by DFT, which in a few left the potential's cell as it was.", "In our tests the cohesive energies of 22 transition metals missed by 0.4 eV per atom on average, and a compound carries its elements' errors in proportion.", "The states at the Fermi level are averaged over about 0.1 eV.", "A label such as Ti1 counts that element's sites, in the structure's order.", "The formation energy is relative to ω-Ti (lower in r²SCAN than its usual form) and fcc Pt.", "Our list of phases has no other structure of this formula, so none was compared."], "values": {"formation_energy_eV_per_atom": -0.945, "energy_above_hull_meV_per_atom": 16, "cohesive_energy_eV_per_atom": 6.33, "band_gap_eV": 0.0, "states_at_fermi_level_per_eV_per_atom": 0.42, "unenhanced_sommerfeld_coefficient_mJ_per_K2_per_mol_of_atoms": 0.98, "density_g_per_cm3": 16.53, "volume_Å3_per_atom": 15.16, "magnetic_order": "none", "formation_energy_with_spin_orbit_eV_per_atom": -0.926, "band_gap_with_spin_orbit_eV": 0.0, "states_at_fermi_level_with_spin_orbit_per_eV_per_atom": 0.41, "dimensions_of_bonding": 3, "is_polar": false, "nearest_neighbours_Å": {"Ti–Pt": 2.67, "Pt–Pt": 2.74}, "neighbours": {"Ti1": "12 Pt at 2.75 to 2.83 Å [cuboctahedron]", "Ti2": "10 Pt at 2.67 to 2.80 Å and 2 Ti at 3.03 Å [cuboctahedron]", "Pt1": "4 Ti (2 at 2.72 and 2 at 2.77 Å) and 8 Pt (4 at 2.77 and 4 at 2.80 Å) [cuboctahedron]", "Pt2": "5 Ti (2 at 2.67, 1 at 2.73 and 2 at 2.80 Å) and 7 Pt at 2.74 to 2.90 Å [cuboctahedron]", "Pt3": "7 Pt at 2.74 to 2.80 Å and 5 Ti (2 at 2.75, 1 at 2.79 and 2 at 2.83 Å) [cuboctahedron]", "Pt4": "4 Ti (2 at 2.72 and 2 at 2.75 Å) and 8 Pt at 2.75 to 2.85 Å [cuboctahedron]"}, "lowest_mixture_of_other_formulas": [{"formula": "TiPt3", "space_group": "P-3m1", "share_of_atoms": 0.6, "formation_energy_eV_per_atom": -0.921, "structure_is_from": "the Materials Project"}, {"formula": "Ti3Pt5", "space_group": "Ibam", "share_of_atoms": 0.4, "formation_energy_eV_per_atom": -1.021, "structure_is_from": "the Materials Project"}], "energy_above_that_mixture_meV_per_atom": 16}, "structure": {"cell": {"a": 14.22, "b": 3.942, "c": 5.531, "beta": 102.05}, "sites": [["Ti", "2a", 0, 0, 0], ["Ti", "4i", 0.1952, 0, 0.6257], ["Pt", "2c", 0, 0, 0.5], ["Pt", "4i", 0.2014, 0, 0.1224], ["Pt", "4i", 0.395, 0, 0.6866], ["Pt", "4i", 0.4034, 0, 0.1951]], "relaxed_in": "r²SCAN", "before_relaxation": {"source": "a calculated one from the Alexandria database", "space_group": "C2/m", "cell": {"a": 14.322, "b": 3.966, "c": 5.569, "beta": 102.01}, "sites": [["Ti", "2a", 0, 0, 0], ["Ti", "4i", 0.1954, 0, 0.6253], ["Pt", "2c", 0, 0, 0.5], ["Pt", "4i", 0.2015, 0, 0.122], ["Pt", "4i", 0.3953, 0, 0.6875], ["Pt", "4i", 0.4031, 0, 0.1955]]}}, "notes_on_the_results": {"notes": ["The relaxed crystal is itself among the listed phases, one from Alexandria.", "No lower state came from starting with parallel or opposed spins."]}, "run_times": {"relaxation_and_ground_state": ["The learned potential PET-MAD, first guess at the structure, which DFT may not use (10 atoms): 11 s on 4 vCPUs (AMD EPYC).", "Our DFT code, r²SCAN single point, 5 runs (10 atoms): from 14 s (240 k-points, light settings) to 23 s (72 k-points, spin-polarised) on 4 vCPUs (AMD EPYC), summing to 83 s.", "Our DFT code, r²SCAN single point, 9 runs: from 10 s (10 atoms, 240 k-points, spin-polarised, light settings) to 41 s (20 atoms, 144 k-points, spin-polarised, light settings) on 16 vCPUs (AMD EPYC), summing to 2.9 min.", "Our DFT code, r²SCAN relaxation (10 atoms, 280 k-points, 6 steps): 14 s on 16 vCPUs (AMD EPYC).", "Our DFT code, r²SCAN single point with band energies (10 atoms, 315 k-points, bands at 431 k-points): 17 s on 16 vCPUs (AMD EPYC).", "Our DFT code, r²SCAN single point with density of states (10 atoms, 144 k-points, 1,152-point k-mesh for the density of states): 13 s on 16 vCPUs (AMD EPYC).", "Our DFT code, r²SCAN+SOC single point with density of states (10 atoms, 144 k-points, 1,152-point k-mesh for the density of states): 46 s on 16 vCPUs (AMD EPYC).", "Together these used 76 vCPU-minutes."]}}